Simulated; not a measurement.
{"formula": "C14H20O4", "space_group": "P-1", "property": "band gap under pressure", "method": {"name": "r²SCAN+rVV10, from cells of slightly less and more volume with the shape and atoms relaxed, at 0 K", "program": "dft", "known_error": "In our tests of r²SCAN on nine mostly stiff crystals without moments, the gap's dE/d ln V was on average 1.0 eV from the measured one and its dE/dP 7 meV per GPa, though a soft crystal's error per GPa can be many times that."}, "notes": ["Its molecules, chains or layers are only weakly bound to one another, so the modulus, and any slope per GPa, is rough.", "The remaining notes are on the crystal's structure and ground state.", "In a crystal of molecules, the gap in r²SCAN+rVV10 was typically 35 to 45% narrower than by G₀W₀ in our tests."], "caution": "Some of these results are doubtful; see the notes after them.", "structure": {"cell": {"a": 6.252, "b": 6.316, "c": 16.377, "alpha": 92.85, "beta": 96.32, "gamma": 118.29}, "sites": [["C", "2i", 0.005, 0.0577, 0.3699], ["C", "2i", 0.033, 0.9515, 0.7246], ["C", "2i", 0.0959, 0.2962, 0.1135], ["C", "2i", 0.1018, 0.8854, 0.3955], ["C", "2i", 0.1641, 0.1035, 0.1462], ["C", "2i", 0.1904, 0.3164, 0.4076], ["C", "2i", 0.2119, 0.1239, 0.2425], ["C", "2i", 0.3071, 0.9496, 0.2697], ["C", "2i", 0.3385, 0.4981, 0.096], ["C", "2i", 0.3462, 0.9609, 0.3641], ["C", "2i", 0.3996, 0.3817, 0.282], ["C", "2i", 0.4012, 0.1701, 0.1097], ["C", "2i", 0.4358, 0.3914, 0.3766], ["C", "2i", 0.4676, 0.7808, 0.5978], ["H", "2i", 0.0052, 0.1696, 0.9397], ["H", "2i", 0.032, 0.3006, 0.6305], ["H", "2i", 0.0194, 0.3627, 0.1588], ["H", "2i", 0.1058, 0.8302, 0.7421], ["H", "2i", 0.1212, 0.4408, 0.3906], ["H", "2i", 0.1261, 0.8893, 0.463], ["H", "2i", 0.168, 0.1337, 0.7532], ["H", "2i", 0.1713, 0.9972, 0.6083], ["H", "2i", 0.1728, 0.766, 0.2418], ["H", "2i", 0.238, 0.8711, 0.9466], ["H", "2i", 0.2164, 0.3278, 0.4752], ["H", "2i", 0.3161, 0.5718, 0.0392], ["H", "2i", 0.2903, 0.7257, 0.6188], ["H", "2i", 0.3366, 0.5105, 0.2649], ["H", "2i", 0.4356, 0.6449, 0.146], ["H", "2i", 0.4159, 0.837, 0.3815], ["H", "2i", 0.4368, 0.7719, 0.5301], ["H", "2i", 0.4236, 0.5609, 0.7402], ["H", "2i", 0.4313, 0.423, 0.5969], ["H", "2i", 0.4792, 0.9952, 0.2464], ["O", "2i", 0.0139, 0.1356, 0.8815], ["O", "2i", 0.0715, 0.7974, 0.961], ["O", "2i", 0.4935, 0.3879, 0.0842], ["O", "2i", 0.5018, 0.9557, 0.8981]], "relaxed_in": "r²SCAN+rVV10", "starting_structure": "a measured one from the Crystallography Open Database"}, "values": {"gap_slope_with_pressure_meV_per_GPa": -27.8, "gap_slope_with_log_volume_eV": 0.46, "least_direct_gap_slope_with_log_volume_eV": 0.44, "hydrostatic_bulk_modulus_GPa": 16.6}, "ground_state": {"method": "r²SCAN+rVV10", "program": "dft", "energy_above_hull_meV_per_atom": 126, "band_gap_eV": 4.62, "magnetic_order": "none"}, "notes_on_the_results": {"notes": ["With 2% less and more volume (steps of 0.02 in ln V), and the shape and atoms relaxed, the pressure changes by +0.37 and −0.30 GPa, which is a bulk modulus of 16.6 GPa. Each 1% of volume changes a by 0.33%, b by 0.34% and c by 0.22%, and the angles too.", "The r²SCAN+rVV10 gap changes by −9 meV when squeezed and by +9 meV when stretched, so dE/d ln V is 0.46 eV and dE/dP is −27.8 meV per GPa.", "The least direct gap changes by −9 meV when squeezed and by +9 meV when stretched, so its dE/d ln V is 0.44 eV and its dE/dP is −26.3 meV per GPa.", "A slope of under 1 eV in the volume is within the method's error, so even its sign is unsure."]}, "run_times": {"this_property": ["r²SCAN+rVV10 relaxation in a fixed cell, 9 runs (76 atoms, 72 k-points): from 14 s (1 step) to 2.5 min (9 steps) on 16 vCPUs, summing to 8.5 min.", "r²SCAN+rVV10 single point with band energies, 3 runs (76 atoms, 24 k-points, bands at 54 k-points): 11 to 30 s each on 16 vCPUs, summing to 65 s.", "Together these used 2.6 vCPU-hours."]}}